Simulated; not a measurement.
{"formula": "Gd2Zr2O7", "space_group": "C2/m", "property": "magnetic ground state among collinear orders", "method": {"name": "r²SCAN", "program": "dft", "known_error": "On compounds whose moments are Gd's in our tests, it told rightly whether a magnet has a net moment or is an antiferromagnet in 74 of 88, and gave a net moment to 14 of the 68 antiferromagnets. Its competing phases and elements may have used one too. Put on one zero, their energies agreed within 0.13 meV per atom in nine of ten, but about one magnetic run in fifty ended in another state."}, "notes": ["The moments are spins alone, and a site's is that within a sphere whose radius is about 0.4 of its atom's shortest bond.", "The gap in r²SCAN is typically 20 to 30% too narrow, by our tests."], "caution": "Some of these results are doubtful; see the notes after them.", "values": {"magnetic_order": "antiferromagnetic", "kind_of_order_is_decided_in_this_method": true, "net_moment_μB_per_formula_unit": 0.0, "site_moments_μB": {"Gd": [6.84, -6.84]}, "list_of_orders": [{"order": "the ground state's order (spins opposed in all of the Gd–Gd pairs at 3.67 Å, none at 5.59 Å, all at 5.91 Å and none at 5.93 Å)", "energy_meV_per_magnetic_atom": -2.5}, {"order": "spins opposed in all of the Gd–Gd pairs at 3.67 Å, all at 5.59 Å, all at 5.91 Å and none at 5.93 Å", "energy_meV_per_magnetic_atom": -2.4}, {"order": "spins opposed in 2/3 of the Gd–Gd pairs at 3.67 Å, all at 5.59 Å, none at 5.91 Å and all at 5.93 Å", "energy_meV_per_magnetic_atom": -1.9}, {"order": "spins opposed in 2/3 of the Gd–Gd pairs at 3.67 Å, none at 5.59 Å, none at 5.91 Å and all at 5.93 Å", "energy_meV_per_magnetic_atom": -1.8}, {"order": "parallel spins", "energy_meV_per_magnetic_atom": 0}]}, "structure": {"cell": {"a": 7.002, "b": 9.578, "c": 5.59, "beta": 99.97}, "sites": [["Gd", "4g", 0, 0.3083, 0], ["Zr", "4i", 0.256, 0, 0.4012], ["O", "2c", 0, 0, 0.5], ["O", "4i", 0.4423, 0, 0.7279], ["O", "8j", 0.2327, 0.1719, 0.2023]], "relaxed_in": "r²SCAN", "starting_structure": "a calculated one from the Alexandria database"}, "ground_state": {"method": "r²SCAN", "program": "dft", "energy_above_hull_meV_per_atom": 117}, "notes_on_the_results": {"notes": ["By their coarse meshes of k-points, the list's energies can be several meV off.", "Another structure of this formula, one from the Materials Project in space group Fd-3m, lies 99 meV per atom below the crystal.", "Spins are opposed in all of the Gd–Gd pairs at 3.67 Å. The spins form alternating (110) layers, 2.1 to 3.5 Å apart.", "This is the lowest state found from 12 collinear starts. The list's distances and energies, per Gd, are from rougher runs with fewer k-points, on the structure relaxed from parallel spins. With the full k-points, and relaxed only where that promised a gain, this state lies 2.4 meV per Gd below parallel spins. Relaxing this order promised next to no gain, so its structure is the one to which the parallel start relaxed. The list leaves out further states, from −1.5 up."]}}